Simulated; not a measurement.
{"formula": "C15H13BrN2O", "space_group": "P2_1", "property": "band gap", "method": {"name": "HSE06, without phonons or spin–orbit coupling, but for the values that name the coupling", "program": "dft", "known_error": "In our tests on crystals of molecules or rare-gas atoms, HSE06's gap was 2 to 4.6 eV narrower than our G₀W₀'s and 3.8 narrower than one measured band gap, though 0.3 above one edge of absorption."}, "notes": ["Coordinates of k are in the reciprocal axes of the conventional cell."], "values": {"band_gap_eV": 4.21, "gap_type": "indirect", "valence_top_at": "zone-boundary point k = (0, 0, 0.5)", "conduction_bottom_at": "zone-boundary point k = (0.5, 0, −0.5)", "least_direct_gap_eV": 4.29, "least_direct_gap_at": "zone-boundary point k = (0.5, 0, −0.5)", "band_gap_with_spin_orbit_eV": 4.21}, "structure": {"cell": {"a": 6.516, "b": 7.793, "c": 12.976, "beta": 97.6}, "sites": [["C", "2a", 0.0282, 0.0083, 0.3088], ["C", "2a", 0.0513, 0.4632, 0.3013], ["C", "2a", 0.0908, 0.3185, 0.8722], ["C", "2a", 0.1165, 0.8613, 0.1574], ["C", "2a", 0.1084, 0.5637, 0.3887], ["C", "2a", 0.1257, 0.3301, 0.1374], ["C", "2a", 0.1509, 0.2204, 0.9729], ["C", "2a", 0.1757, 0.9557, 0.2473], ["C", "2a", 0.1787, 0.4661, 0.72], ["C", "2a", 0.1904, 0.4329, 0.23], ["C", "2a", 0.238, 0.372, 0.8102], ["C", "2a", 0.307, 0.6315, 0.4045], ["C", "2a", 0.3222, 0.0901, 0.9613], ["C", "2a", 0.3909, 0.5, 0.249], ["C", "2a", 0.4499, 0.5998, 0.3362], ["H", "2a", -0.006, 0.2445, 0.1405], ["H", "2a", -0.0001, 0.5895, 0.4433], ["H", "2a", 0.017, 0.1439, 0.989], ["H", "2a", 0.1036, 0.9099, 0.7133], ["H", "2a", 0.0749, 0.0827, 0.3786], ["H", "2a", 0.2314, 0.8192, 0.1095], ["H", "2a", 0.2939, 0.5066, 0.6719], ["H", "2a", 0.3373, 0.9885, 0.2696], ["H", "2a", 0.3997, 0.3392, 0.8321], ["H", "2a", 0.3727, 0.5444, 0.0111], ["H", "2a", 0.3954, 0.1531, 0.6491], ["H", "2a", 0.449, 0.7444, 0.9617], ["H", "2a", 0.5008, 0.4719, 0.1954], ["O", "2a", 0.2775, 0.9527, 0.9159], ["N", "2a", 0.2188, 0.3387, 0.0569], ["N", "2a", 0.4847, 0.6318, -0.0002], ["Br", "2a", 0.3895, 0.7729, 0.5216]], "relaxed_in": "r²SCAN+rVV10", "starting_structure": "a measured one from the Crystallography Open Database"}, "ground_state": {"method": "r²SCAN+rVV10", "program": "dft", "energy_above_hull_meV_per_atom": 230, "band_gap_eV": 3.36, "magnetic_order": "none"}, "notes_on_the_results": {"notes": ["Spin–orbit coupling doesn't change the gap in r²SCAN on this structure, and so is taken not to change HSE06's.", "The remaining notes are on the crystal's structure and ground state.", "Its volume ends 7% smaller than in the measured structure from which it began. The calculation leaves out thermal and zero-point expansion."]}, "run_times": {"this_property": ["HSE06 single point with band energies (64 atoms, 12 k-points, bands at 8 k-points): 43 s on 32 vCPUs (AMD EPYC).", "r²SCAN single point, 2 runs (64 atoms): 10 s (16 k-points) and 19 s (75 k-points) on 16 vCPUs (AMD EPYC).", "r²SCAN single point with band energies, 3 runs (64 atoms, 16 k-points): from 15 s (bands at 26 k-points) to 45 s (bands at 70 k-points) on 16 vCPUs, summing to 1.7 min.", "r²SCAN+SOC single point with band energies (64 atoms, 16 k-points, with a search for the band edges over many further k-points): 2.5 min on 16 vCPUs (AMD EPYC).", "Together these used 97 vCPU-minutes.", "Of these, the runs added for a study of the band edges with spin–orbit coupling (methods run: r²SCAN, r²SCAN+SOC) used 74 vCPU-minutes.", "A calculation may also rest on runs that weren't added for it."]}}